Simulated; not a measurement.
{"formula": "VNi6Pd", "space_group": "P4/mmm", "property": "orbital make-up of the electronic states", "method": {"name": "r²SCAN, with Löwdin's projections of the states", "program": "our DFT code", "known_error": "In our tests on 61 crystals, our DFT code and VASP agreed within 0.05 eV on a centre and 1 point on a share nine times in ten, but another choice of orbitals often changes a share by 10 to 60% of itself, and typically moves a centre by 0.1 eV, or by 0.3 for an early metal's d and 0.7 for a metal's p."}, "notes": ["Our DFT code projects the states on free atoms' orbitals, made orthogonal by Löwdin's method, and our own script averages over energy, so counts and shares are approximate.", "A shell's centre is the mean energy of the middle 80% of its filled states, over all its element's atoms, and its marks are the means around their 10% and 90% points. Its count includes its share of the bonds, so a formally empty shell has one too.", "Energies are from the Fermi level, and states are counted down to −12 eV, or −17 for V 3d. A shell may have gaps between its marks, so its centre is a mean and needn't be a level. Weight in a distant band can pull a mark far out, and the centre too.", "Densities of states are of both spins, and are converged to about 5%, except beside narrow peaks and in dips. Those at the Fermi level are averaged over about 0.1 eV, so beside a steep edge they take in its tail.", "The rest of the states lies in shells that aren't named, such as most elements' outer s, or in no orbital, as between the atoms. Most metals' empty p shells aren't projected on, so their neighbours' counts and shares take in part of that weight."], "caution": "The crystal's structure or ground state is in some doubt; see the notes after the results.", "values": {"filled_shells": {"V 3d": {"electrons_per_atom": 3.9, "centre_eV": -2.69, "lower_mark_eV": -4.7, "upper_mark_eV": -0.7}, "Ni 3d": {"electrons_per_atom": 8.8, "centre_eV": -2.04, "lower_mark_eV": -4.0, "upper_mark_eV": -0.6}, "Pd 4d": {"electrons_per_atom": 9.4, "centre_eV": -3.42, "lower_mark_eV": -5.2, "upper_mark_eV": -0.7}}, "states_at_the_fermi_level_per_eV_per_atom": 1.17, "mean_states_per_eV_per_atom_in_ranges_from_the_fermi_level": {"−1.5 to 0 eV": 1.89, "−0.3 to 0 eV": 1.21, "0 to 0.3 eV": 0.85, "0 to 1.5 eV": 0.93}, "shares_at_the_fermi_level_percent": {"Ni 3d": 76, "V 3d": 10, "Pd 4d": 8, "the rest": 7}, "states_at_the_fermi_level_per_eV_per_atom_of_its_element": {"V 3d": 0.9, "Ni 3d": 1.18, "Pd 4d": 0.72}}, "structure": {"cell": {"a": 5.084, "c": 3.485}, "sites": [["V", "1a", 0, 0, 0], ["Ni", "2f", 0, 0.5, 0], ["Ni", "4k", 0.241, 0.241, 0.5], ["Pd", "1c", 0.5, 0.5, 0]], "relaxed_in": "r²SCAN", "starting_structure": "a calculated one from the Alexandria database"}, "ground_state": {"method": "r²SCAN", "program": "our DFT code", "energy_above_hull_meV_per_atom": 60, "magnetic_order": "ferrimagnetic", "kind_of_order_is_decided_in_this_method": false}, "notes_on_the_results": {"notes": ["Within 1.5 eV of the Fermi level the density of states, per eV and atom and averaged over about 0.1 eV, is highest (2.34) at −1.40 eV. Within 1.5 eV of the Fermi level it is lowest (0.49) at +0.40 eV.", "The remaining notes are on the crystal's structure and ground state.", "The magnetic order is undecided, since the lowest states are too close to rank with confidence. DFT often gives a metal weak moments that the real one lacks, so this one's may not be real."]}, "run_times": {"this_property": ["Our DFT code, r²SCAN single point with density of states, 2 runs (8 atoms, 3,211-point k-mesh for the density of states, spin-polarised): 33 s (490 k-points) and 59 s (1,815 k-points) on 16 vCPUs (AMD EPYC)."]}}